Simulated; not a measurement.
{"formula": "YAg3Cl6", "space_group": "R-3", "property": "spin–orbit splittings at the band edges", "method": {"name": "r²SCAN with spin–orbit coupling", "program": "dft", "known_error": "In our tests on 11 semiconductors with no atom heavier than tellurium, r²SCAN's split-off energies were typically 5% under the measured ones (in Carrier and Wei, arXiv:cond-mat/0403409), while its gaps are usually too narrow, and its spin splittings have had only one test against measurement (Sakano et al., arXiv:1205.3005)."}, "notes": ["The bands, and so the gap, were made self-consistent with spin–orbit coupling, with no atom moved.", "The crystal has an inversion, which with time reversal keeps every level twofold, so no band's spins are split.", "Coordinates of k are in the reciprocal axes of the conventional cell.", "The remaining notes are on the crystal's structure and ground state.", "r²SCAN+rVV10 puts Cu's and Ag's filled d levels too high, so such a compound's gap is typically 1 to 2 eV too narrow, and can close."], "values": {"r²SCAN_gap_without_the_coupling_eV": 3.49, "r²SCAN_gap_with_the_coupling_eV": 3.44, "valence_top_at": "zone-boundary point k = (0, 0, 1.5)", "conduction_bottom_at": "Γ", "valence_spin_splitting_meV": 0, "valence_spin_splitting_coefficient_α_eV_Å": 0, "conduction_spin_splitting_meV": 0, "conduction_spin_splitting_coefficient_α_eV_Å": 0}, "structure": {"cell": {"a": 6.8, "c": 18.426}, "sites": [["Ag", "3a", 0, 0, 0], ["Ag", "6c", 0, 0, 0.3062], ["Y", "3b", 0, 0, 0.5], ["Cl", "18f", 0.0116, 0.3619, 0.2508]], "relaxed_in": "r²SCAN+rVV10", "starting_structure": "a calculated one from the Materials Project"}, "ground_state": {"method": "r²SCAN+rVV10", "program": "dft", "energy_above_hull_meV_per_atom": 28, "magnetic_order": "none"}, "notes_on_the_results": {"notes": ["Without the coupling, neither edge is a threefold level that lies clear of the other bands, so no split-off energy is given."]}, "run_times": {"this_property": ["r²SCAN single point, 2 runs (10 atoms): 9 s (50 k-points) and 16 s (196 k-points) on 4 vCPUs (Intel Xeon).", "r²SCAN single point with band energies, 3 runs (10 atoms, 50 k-points): from 10 s (bands at 15 k-points) to 18 s (bands at 29 k-points) on 4 vCPUs (Intel Xeon), summing to 42 s.", "r²SCAN+SOC single point with band energies (10 atoms, 50 k-points, with a search for the band edges over many further k-points): 10 s on 16 vCPUs (Intel Xeon).", "Together these used 7.1 vCPU-minutes."]}}